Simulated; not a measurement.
{"formula": "TlBr5", "space_group": "Cm", "property": "spin–orbit splittings at the band edges", "method": {"name": "r²SCAN with spin–orbit coupling", "program": "dft", "known_error": "In our tests on 11 semiconductors with no atom heavier than tellurium, r²SCAN's split-off energies were typically 5% under the measured ones (in Carrier and Wei, arXiv:cond-mat/0403409), while its gaps are usually too narrow, and its spin splittings have had only one test against measurement (Sakano et al., arXiv:1205.3005)."}, "notes": ["The bands, and so the gap, were made self-consistent with spin–orbit coupling, with no atom moved.", "Coordinates of k are in the reciprocal axes of the conventional cell.", "The remaining notes are on the crystal's structure and ground state.", "The gap of a halide in r²SCAN+rVV10 is typically 25 to 35% too narrow, by our tests."], "caution": "The crystal's structure or ground state is in some doubt; see the notes after the results.", "values": {"r²SCAN_gap_without_the_coupling_eV": 1.71, "r²SCAN_gap_with_the_coupling_eV": 1.68, "valence_top_at": "near k = (0.99, 0, −0.53)", "conduction_bottom_at": "near k = (0.27, 0.01, −0.53)", "valence_spin_splitting_meV": 0, "valence_spin_splitting_coefficient_α_eV_Å": 0.08, "conduction_spin_splitting_meV": 7}, "structure": {"cell": {"a": 8.118, "b": 6.378, "c": 8.971, "beta": 116.19}, "sites": [["Tl", "2a", 0, 0, 0], ["Br", "2a", -0.1457, 0, 0.3012], ["Br", "2a", 0.1779, 0, 0.4099], ["Br", "2a", 0.6111, 0, 0.6097], ["Br", "2a", 0.4422, 0, 0.1001], ["Br", "2a", 0.5248, 0, 0.8398]], "relaxed_in": "r²SCAN+rVV10", "starting_structure": "a calculated one from the Alexandria database"}, "ground_state": {"method": "r²SCAN+rVV10", "program": "dft", "energy_above_hull_meV_per_atom": 84, "magnetic_order": "none"}, "notes_on_the_results": {"notes": ["Without the coupling, neither edge is a threefold level that lies clear of the other bands, so no split-off energy is given.", "Spins at the valence edge: the band's two branches lie within 1 meV of each other. Near the zone-boundary point k = (1, 0, −0.5) they part by 2αk, with a linear coefficient α of 0.08 eV Å along [0 1 0] and next to nothing across it. The spins keep mostly to one axis, roughly along [2 0 1]. Their component along it makes up 100% of their squared length, with each direction of k weighted by its splitting squared. Rashba's pattern makes up 55% of the spins' squared length, with the same weights.", "Spins at the conduction edge: the band's two branches lie 6.7 meV apart. The edge is a valley away from the k-points at which time reversal makes them meet, so it has no linear coefficient. Of such points the band comes nearest to the edge at the zone-boundary point k = (0, 0, 0.5), 35 meV higher, near which its branches part by 2αk, with α of 0.06 eV Å along [0 1 0], under 0.05 roughly along [1 0 0], and next to nothing at right angles to both.", "The remaining notes are on the crystal's structure and ground state.", "The crystal's relaxation moved far from the starting structure."]}, "run_times": {"this_property": ["r²SCAN single point, 2 runs (6 atoms): 4 s (48 k-points) and 10 s (192 k-points) on 4 vCPUs (AMD EPYC).", "r²SCAN single point with band energies, 3 runs (6 atoms, 48 k-points): from 8 s (bands at 34 k-points) to 11 s (bands at 71 k-points) on 4 vCPUs (AMD EPYC), summing to 29 s.", "r²SCAN+SOC single point with band energies (6 atoms, 48 k-points, with a search for the band edges over many further k-points): 27 s on 16 vCPUs (Intel Xeon).", "Together these used 10 vCPU-minutes."]}}